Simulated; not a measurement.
{"material": "amorphous Si₇₁Ba₂₉ oxynitride with 45% N", "family": "silicate glasses and oxynitrides", "design": {"base": "Si", "second": "Ba", "second_percent": 29, "third": null, "third_percent": 0, "fourth": null, "fourth_percent": 0, "nitrogen": 45}, "nominal_atomic_percent": {"Ba": 12.1, "N": 26.22, "O": 32.04, "Si": 29.63}, "method": "One cell of this glass, which learned potentials quenched from the melt and DFT then relaxed. One cell's values scatter about the glass's. Springs kept the hot anions from pairing. So fast a quench leaves more disorder than a real glass has, and the composition may really crystallise or unmix. VASP then calculated the cells in r²SCAN+rVV10 at one k-point, without spin. A cell counts as relaxed if no force is over 0.15 eV/Å. A learned potential proposes how the ions follow a strain or a field, and directions in which it slides are pinned. That can leave one cell's modulus a fifth too high. The moduli are Voigt's averages, an upper bound. Neighbours are counted within 1.32 times the cation's usual distance to its three nearest anions, and their means are over the cations. The mean bond length averages each kind of bond's median. The formation energy is from the elements' crystals and molecules, whose runs had their own cutoff and k-meshes, with no correction. The electrons' responses are plain r²SCAN's. The spectrum is of independent electrons on a finer mesh, with the empty bands raised by HSE06's shift. Tauc's line is fitted where α is 30,000 to 200,000 per cm, and no gap is given where it ends well below the cells' lowest transitions. The index is at 633 nm, from ε∞ in a finite field, with that spectrum's dispersion.", "check_against_measurements": {"summary": "Against measurements on dense films and bulk glasses of oxides and oxynitrides, this method's mean error, and its root-mean-square error in a change, were: density 1% low and 5% (45 cases); Young's modulus 18% low and 21% (29 cases); index 1% high and 3% (34 cases); dielectric constant κ 3% low and 37% (76 cases); Tauc gap 13% low and 23% (31 cases, and 1 with no value). Over amorphous materials of all sorts, they were 1% high and 2% for 50 bond lengths, and 1% high and 13% for 53 coordination numbers. No formation energy or thermal conductivity was compared.", "properties": {"density": {"bar": "met", "least_change_taken_as_resolved": "12%"}, "Young's modulus": {"bar": "missed, with an error in a change of 21% (23% among films), against a bar of 11% and 64% for predicting no change", "least_change_taken_as_resolved": "26%"}, "refractive index": {"bar": "missed, with an error in a change of 4.1% among films, against a bar of 3.5% and 19% for predicting no change", "least_change_taken_as_resolved": "7%"}, "dielectric constant κ": {"bar": "missed, with an error in a change of 37% (45% among films), against a bar of 15% and 90% for predicting no change", "least_change_taken_as_resolved": "45%"}, "Tauc gap": {"bar": "missed, with an error in a change of 23%, against a bar of 9% and 39% for predicting no change", "least_change_taken_as_resolved": "26%"}, "mean bond length": {"bar": "missed, with an error in a change of 2.7% among films, against a bar of 2% and 22% for predicting no change", "least_change_taken_as_resolved": "4%"}, "mean coordination number": {"bar": "missed, with an error in a change of 13% (15% among films), against a bar of 10% and 69% for predicting no change", "least_change_taken_as_resolved": "17%"}}}, "atoms_in_the_cell": {"Ba": 12, "N": 26, "O": 33, "Si": 30}, "density_g_per_cm3": 3.702, "youngs_modulus_gpa": 94.289, "mean_coordination": 5.024, "mean_bond_length_angstrom": 2.178, "formation_energy_ev_per_atom": -2.231, "static_dielectric_constant": 10.421, "refractive_index": 1.796, "tauc_gap_ev": 4.579, "bulk_modulus_gpa": 67.233, "shear_modulus_gpa": 37.231, "electronic_dielectric_constant": 3.143, "hse06_gap_between_levels_at_gamma_ev": 3.393, "failures": [], "structure_from_the_learned_potential": {"cubic_cell_side_angstrom": 11.514, "positions_angstrom": {"Ba": [[0.063, 0.247, 7.168], [2.669, 10.024, 1.582], [7.552, 9.563, 5.464], [0.957, 4.047, 5.546], [2.819, 6.751, 3.142], [0.137, 7.74, 10.129], [5.496, 5.729, 6.547], [2.3, 2.512, 10.101], [4.946, 0.345, 6.926], [6.644, 2.309, 10.193], [5.44, 1.143, 2.494], [9.496, 5.915, 2.443]], "N": [[3.903, 9.85, 9.14], [0.246, 0.701, 9.81], [6.853, 5.03, 10.119], [4.092, 5.35, 10.886], [2.724, 4.539, 1.279], [7.328, 0.469, 0.503], [9.845, 1.573, 0.13], [5.386, 7.357, 9.173], [0.015, 1.497, 4.595], [0.02, 3.506, 1.208], [5.511, 5.203, 1.921], [2.465, 11.499, 3.982], [8.591, 10.987, 7.836], [9.636, 1.916, 8.517], [6.57, 10.078, 9.692], [8.87, 1.371, 5.635], [0.452, 9.856, 0.074], [2.561, 10.75, 6.787], [7.749, 4.041, 5.435], [9.995, 8.103, 0.958], [11.05, 3.338, 9.912], [0.714, 0.888, 1.878], [10.18, 4.408, 7.172], [4.854, 10.862, 0.188], [7.185, 9.258, 0.777], [9.463, 1.54, 2.6]], "O": [[5.275, 6.524, 4.298], [8.103, 6.192, 6.878], [4.402, 1.024, 9.422], [7.912, 6.99, 11.433], [9.034, 9.294, 10.246], [3.014, 6.165, 5.92], [5.048, 7.969, 2.103], [1.999, 2.764, 3.25], [9.602, 10.664, 1.38], [7.263, 7.442, 2.823], [5.641, 9.292, 7.199], [8.054, 8.458, 8.063], [10.312, 7.554, 7.216], [2.252, 7.262, 0.494], [7.182, 1.952, 7.317], [0.816, 5.146, 3.134], [0.969, 5.29, 10.895], [4.837, 2.872, 0.537], [2.288, 8.138, 7.591], [9.252, 6.379, 9.299], [1.224, 9.913, 9.043], [0.057, 9.425, 2.713], [9.9, 5.884, 5.098], [9.614, 5.026, 11.379], [9.774, 10.86, 4.245], [10.091, 8.368, 4.663], [0.714, 2.748, 7.68], [0.531, 9.966, 5.247], [2.708, 8.739, 4.998], [0.738, 7.1, 5.576], [2.493, 11.42, 10.806], [6.317, 10.059, 3.275], [6.151, 1.785, 4.906]], "Si": [[1.273, 1.166, 3.45], [2.486, 5.757, 0.063], [9.936, 1.06, 4.239], [2.26, 7.542, 6.087], [0.969, 10.887, 10.417], [10.663, 7.211, 5.664], [8.86, 0.588, 1.159], [8.959, 4.888, 6.173], [10.465, 1.674, 10.074], [5.801, 6.558, 2.795], [10.795, 9.576, 1.215], [2.568, 9.697, 8.094], [8.329, 5.739, 10.518], [6.495, 10.584, 11.432], [1.4, 3.937, 2.23], [11.136, 4.306, 11.245], [2.18, 10.367, 5.19], [4.49, 4.391, 0.904], [8.568, 8.483, 0.149], [10.761, 3.264, 8.194], [10.914, 1.856, 1.515], [8.896, 7.121, 7.923], [10.9, 9.721, 4.146], [4.048, 11.174, 10.268], [5.491, 6.061, 10.138], [6.461, 8.856, 2.242], [5.404, 9.013, 8.793], [8.108, 9.86, 8.968], [8.618, 1.078, 7.401], [7.442, 2.412, 5.623]]}}, "structure_relaxed_by_dft": {"cubic_cell_side_angstrom": 11.491, "positions_angstrom": {"Ba": [[0.052, 0.249, 7.172], [2.686, 9.954, 1.557], [7.536, 9.491, 5.43], [0.934, 4.044, 5.525], [2.792, 6.755, 3.158], [0.139, 7.714, 10.074], [5.506, 5.789, 6.547], [2.282, 2.499, 10.201], [4.977, 0.298, 6.915], [6.618, 2.287, 10.186], [5.363, 1.135, 2.512], [9.449, 5.909, 2.44]], "N": [[3.896, 9.818, 9.124], [0.224, 0.702, 9.813], [6.847, 4.995, 10.089], [4.079, 5.332, 10.849], [2.735, 4.566, 1.303], [7.301, 0.472, 0.524], [9.81, 1.588, 0.141], [5.406, 7.34, 9.181], [0.029, 1.476, 4.579], [0.048, 3.495, 1.192], [5.586, 5.182, 1.832], [2.48, 11.472, 3.963], [8.553, 10.98, 7.811], [9.611, 1.924, 8.505], [6.552, 10.066, 9.666], [8.863, 1.395, 5.633], [0.457, 9.814, 0.075], [2.561, 10.735, 6.781], [7.721, 4.049, 5.416], [9.97, 8.083, 0.959], [11.026, 3.344, 9.899], [0.722, 0.885, 1.86], [10.156, 4.432, 7.181], [4.841, 10.846, 0.183], [7.168, 9.244, 0.78], [9.456, 1.53, 2.603]], "O": [[5.223, 6.458, 4.246], [8.1, 6.213, 6.831], [4.377, 1.033, 9.385], [7.88, 6.972, 11.407], [9.018, 9.28, 10.227], [3.008, 6.126, 5.937], [5.025, 7.938, 2.067], [2.001, 2.761, 3.235], [9.582, 10.644, 1.376], [7.237, 7.441, 2.838], [5.633, 9.214, 7.173], [8.058, 8.458, 8.034], [10.324, 7.539, 7.197], [2.258, 7.277, 0.489], [7.155, 1.972, 7.308], [0.793, 5.147, 3.126], [0.984, 5.292, 10.879], [4.776, 2.842, 0.515], [2.259, 8.106, 7.599], [9.236, 6.377, 9.278], [1.209, 9.908, 9.023], [0.058, 9.409, 2.712], [9.908, 5.853, 5.076], [9.609, 5.036, 11.362], [9.744, 10.838, 4.258], [10.065, 8.348, 4.649], [0.72, 2.747, 7.667], [0.541, 9.944, 5.237], [2.736, 8.718, 5.011], [0.755, 7.094, 5.527], [2.483, 11.39, 10.787], [6.254, 10.041, 3.271], [6.137, 1.762, 4.899]], "Si": [[1.288, 1.157, 3.433], [2.498, 5.766, 0.066], [9.919, 1.061, 4.242], [2.267, 7.517, 6.09], [0.952, 10.866, 10.405], [10.657, 7.188, 5.638], [8.836, 0.594, 1.169], [8.943, 4.88, 6.154], [10.43, 1.689, 10.061], [5.789, 6.525, 2.755], [10.772, 9.549, 1.215], [2.557, 9.676, 8.084], [8.313, 5.724, 10.493], [6.481, 10.57, 11.412], [1.405, 3.944, 2.228], [11.124, 4.312, 11.227], [2.193, 10.346, 5.183], [4.488, 4.377, 0.888], [8.545, 8.462, 0.15], [10.742, 3.275, 8.184], [10.897, 1.858, 1.515], [8.893, 7.118, 7.897], [10.879, 9.706, 4.144], [4.036, 11.154, 10.237], [5.494, 6.035, 10.131], [6.426, 8.839, 2.231], [5.397, 8.983, 8.783], [8.093, 9.852, 8.95], [8.594, 1.097, 7.386], [7.417, 2.421, 5.614]]}}, "run_times": ["melt and quench on the learned potential PET-MAD-S 1.6 (with VASP's single points, to correct its pressure), 6 runs (98 to 101 atoms): 7,018 to 7,620 s each on 4 vCPUs (AMD EPYC).", "r²SCAN+rVV10 relaxation in VASP, 6 runs (98 to 101 atoms): 374 to 2,406 s each on 16 vCPUs (AMD EPYC).", "r²SCAN response to a field in VASP, 4 runs (98 to 101 atoms): 1,757 to 2,106 s each on 16 vCPUs (AMD EPYC).", "r²SCAN+rVV10 force constants in VASP, 4 runs (98 to 101 atoms): 460 to 756 s each on 16 vCPUs (AMD EPYC).", "r²SCAN+rVV10 elastic constants in VASP, 6 runs (98 to 101 atoms): 737 to 1,365 s each on 16 vCPUs (AMD EPYC, Intel Xeon).", "HSE06 levels in VASP, 4 runs (98 to 101 atoms): 148 to 225 s each on 16 vCPUs (AMD EPYC, Intel Xeon).", "r²SCAN optical spectrum in VASP, 4 runs (98 to 101 atoms): 437 to 1,019 s each on 16 vCPUs (AMD EPYC, Intel Xeon)."]}